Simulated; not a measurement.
{"step": "CH2CCH* → CH2CC* + H*", "face": "IrAl(110)", "about": "Part of a network of reactions for the thermal atomic layer deposition of IrAl on itself. The slab was cut from the crystal at rev-vdW-DF2's lattice (a = 3.006 Å), and is 6.5 Å thick, with its lowest 50% of atoms held and Al and Ir outermost. In rev-vdW-DF2 it had the lowest surface energy, by only 1 to 3%, of 8 endings of 5 low-index faces that aren't polar, each in its smallest cell, at chemical potentials midway between those of the film's equilibria with its two neighbouring solids. In rev-vdW-DF2's tests of this slab with Cl, CO and an adatom, a finer k-mesh than the energies' moved an energy of adsorption by up to 0.04 eV (2.2%), a wider cell (where the site was the same) by 0.02 eV (1.0%), and more held layers by 0.08 eV (4.1%), where the percentages are of those energies' mean size.", "method": "Plane-wave PAW DFT in our DFT code. rev-vdW-DF2 made the structures and vibrations, from starts that learned potentials proposed, and r²SCAN+rVV10, optB88-vdW and RPBE are single points on those structures. optB88-vdW is close kin to rev-vdW-DF2, so their agreement shows little, and RPBE has no dispersion, so it binds large fragments too weakly. A star marks what is adsorbed. Each fragment is alone in its cell on a clean face, where a film that grows is crowded and rough. Energies are electronic, with no zero-point energy unless they say so. The slab is Al32Ir32, with its lowest 32 atoms held, in a cell of 1.02 nm² by 22.5 Å, with a dipole correction. Its k-mesh is 2×2 shifted for structures and 3×3 for energies, which are extrapolated from a Gaussian smearing of 0.2 eV. Each energy had a search for lower electronic states. rev-vdW-DF2's also tested for a magnet, and the other methods have spin only where it found one. Wavenumbers are with the slab held still, so by the reduced mass the stretch of a bond to one of its atoms is too low, by up to about half where that atom is much the lighter. Reactants and products are each at their lowest found, and apart, from runs that aren't among those timed here. Atoms count as bonded within 1.22 times the sum of their covalent radii plus 0.1 Å, and hollows of different stacking aren't told apart.", "search": "The learned potential PET-MAD began 18 scans and 40 guesses with the bonds half made, and refined the lowest, which it also tried at 24 other places. Another learned potential climbed from 32 copies of the lowest tops. DFT tried 3 of the lowest paths, and a lower one may exist. Moves between sites and conformers are taken to be faster than the step. One calculator jumped between all these structures, which is the likely cause of any warning on its trajectory's energy.", "known_errors": ["Against 15 barriers of small molecules on Ru, Rh, Ir and NiAl, derived from measurements (three are those of functionals that match molecular beams, one of them RPBE), the mean absolute error was 0.41 eV (46% of the mean size) in rev-vdW-DF2, 0.50 (55%) in r²SCAN+rVV10, 0.35 (39%) in optB88-vdW and 0.16 (18%) in RPBE. On average rev-vdW-DF2 put the 7 from the gas 0.56 eV (77%) too low, the 5 splittings on the surface 0.29 eV (31%) too low and the 3 recombinations 0.28 eV (22%) too high. In rev-vdW-DF2, 29 differences between them of over 0.2 eV (0.87 on average) were 58% off, and 86% had the right sign. So rev-vdW-DF2 missed our pass mark (0.2 eV and 25%, with differences under 50% off and 85% right in sign). RPBE met it. Trends between faces are barely tested. No measured case had a halogen, a precursor or a large ligand, or was on Mo or a silicide.", "A random 162 steps were searched again on PET-MAD alone, about three times as hard and from another seed. In rev-vdW-DF2 its top was over 0.1 eV lower (about 14% of a typical barrier) in 24, and that much higher in 11. Only 10 of the lower ones were converged saddles that lead to the products, and those were at most 0.5 eV lower.", "As a test of the program alone, VASP made r²SCAN+rVV10 single points on the same structures for 1099 steps of smaller fragments without spin. Its barriers differed from our DFT code's by a mean 0.004 eV (0.6% of their mean size), and by at most 0.03."], "outcome": "The top is a saddle that was converged on DFT's forces, with a negative curvature along its mode. DFT relaxations from its two sides gave the structures before and after it. Those could stop at 0.05 eV/Å, so either may be a shelf and no true minimum.", "top_above_the_reactants_eV": {"rev-vdW-DF2": 1.46, "r²SCAN+rVV10": 1.63, "optB88-vdW": 1.4, "RPBE": 1.41, "range": "0.23 eV, 16% of their mean size (0.23 eV without RPBE)"}, "reaction_energy_eV": {"rev-vdW-DF2": 0.57, "r²SCAN+rVV10": 0.52, "optB88-vdW": 0.59, "RPBE": 0.61, "range": "0.09 eV, 16% of their mean size (0.07 eV without RPBE)", "signs": "agree"}, "rates": {"about": "By transition-state theory, at kT/h over the highest in free energy of the top and the two sides, with no tunnelling, diffusion or count of equivalent paths. Where two fragments meet, a constant is per site, and is to be multiplied by both coverages. The adsorbate's atoms vibrate harmonically on a rigid slab, with imaginary modes and those under 50 cm⁻¹ raised to that, which understates the entropy of what is loosely bound.", "°C": [200, 300, 400], "forward": {"rev-vdW-DF2_zero_point_change_to_the_top_eV": -0.16, "rev-vdW-DF2_prefactor_over_the_top_at_300_°C_per_s": "4.0e+13", "log10_rate_constant_per_s": {"rev-vdW-DF2": [-0.4, 2.2, 3.9], "r²SCAN+rVV10": [-2.2, 0.6, 2.6], "optB88-vdW": [0.3, 2.7, 4.4], "RPBE": [0.1, 2.6, 4.3], "range": [2.5, 2.1, 1.8], "range_without_RPBE": [2.5, 2.1, 1.8]}}, "backward": {"rev-vdW-DF2_zero_point_change_to_the_top_eV": -0.02, "rev-vdW-DF2_prefactor_over_the_top_at_300_°C_per_s": "8.8e+12", "log10_rate_constant_per_s": {"rev-vdW-DF2": [3.6, 5.3, 6.4], "r²SCAN+rVV10": [1.3, 3.3, 4.8], "optB88-vdW": [4.5, 6.0, 7.1], "RPBE": [4.6, 6.1, 7.1], "range": [3.3, 2.8, 2.3], "range_without_RPBE": [3.2, 2.7, 2.3]}}}, "in_rev-vdW-DF2": {"apart": {"CH2CCH*": "C to 2 Al and 1 Ir (×2); C to 1 Ir", "CH2CC*": "C to 2 Al and 1 Ir (×2); C to 1 Ir", "H*": "H to 1 Ir"}, "along_the_path": {"before": {"eV_against_the_top_on_the_structures_mesh": -0.27, "parting_C1–H2_Å": 1.1, "bonded": "C to 1 Al and 1 Ir (×2); C to 1 Al"}, "top": {"eV_against_the_top_on_the_structures_mesh": 0.0, "parting_C1–H2_Å": 1.51, "bonded": "C to 1 Al and 2 Ir; H to 1 Ir; C to 1 Ir"}, "after": {"eV_against_the_top_on_the_structures_mesh": -0.43, "parting_C1–H2_Å": 2.47, "bonded": "C to 1 Al and 2 Ir; H to 1 Ir; C to 1 Ir"}}, "at_the_top": {"bonds_to_the_slab_Å": {"C1–Al(s)": [1.94], "C1–Ir(s)": [2.17, 2.2], "H2–Ir(s)": [1.68], "C3–Ir(s)": [2.13]}, "own_bonds_Å": {"C1–C3": 1.39, "C3–C4": 1.33, "C4–H5": 1.09, "C4–H6": 1.09}, "bader_charge_e": -0.91, "bader_charges_e": {"C1": -0.79, "H2": 0.0, "C3": -0.23, "C4": 0.01, "H5": 0.05, "H6": 0.04}, "work_function_eV": {"clean": 5.22, "with_it": 4.92}, "d_band_centre_of_the_bonded_atoms_when_clean_eV": -1.69, "largest_move_of_a_slab_atom_Å": 0.27, "wavenumbers_cm-1": "699i 69 153 296 355 377 427 512 546 682 817 996 1063 1397 1692 1853 3036 3133", "structure_Å": "C1 0.00 0.00 1.18; H2 1.29 0.71 1.53; C3 -0.06 -1.18 1.91; C4 -0.11 -1.73 3.12; H5 -0.05 -1.10 4.02; H6 -0.22 -2.80 3.26; Al(s) -1.31 0.90 0.06; Ir(s) 1.62 0.61 -0.11; Ir(s) -0.07 -1.76 -0.14"}}, "run_times": ["a search for a fragment's poses with the learned potential PET-MAD (70 atoms): 227 s on 16 vCPUs (AMD EPYC).", "a search for a step's saddles with the learned potential PET-MAD (70 atoms): 238 s on 16 vCPUs (Intel Xeon).", "rev-vdW-DF2 search for a saddle and its ends in our DFT code, with the learned potential PET-MAD choosing the steps, 2 runs (70 atoms): 237 to 302 s each on 16 vCPUs (AMD EPYC).", "rev-vdW-DF2 relaxation of a slab in our DFT code (64 atoms): 18 s on 16 vCPUs (AMD EPYC).", "rev-vdW-DF2 single point on a slab in our DFT code, with a search for lower electronic states, 3 runs (64 to 70 atoms): 18 to 492 s each on 16 vCPUs (AMD EPYC, Intel Xeon).", "r²SCAN+rVV10 single point on a slab in our DFT code, with a search for lower electronic states, 2 runs (64 to 70 atoms): 67 to 89 s each on 16 vCPUs (AMD EPYC).", "optB88-vdW single point on a slab in our DFT code, with a search for lower electronic states, 2 runs (64 to 70 atoms): 24 to 30 s each on 16 vCPUs (AMD EPYC).", "RPBE single point on a slab in our DFT code, with a search for lower electronic states, 2 runs (64 to 70 atoms): 18 to 52 s each on 16 vCPUs (AMD EPYC, Intel Xeon).", "searches for saddles and their ends with a learned potential, and not DFT (70 atoms): 20 s on one shared H100.", "rev-vdW-DF2 force constants of an adsorbate by finite differences in our DFT code (70 atoms): 1,354 s on 16 vCPUs (Intel Xeon)."]}